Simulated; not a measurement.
{"formula": "Ba2IrF8", "space_group": "C2/m", "property": "magnetic ordering temperature, exchange couplings and magnons", "method": {"name": "r²SCAN fit to collinear orders' energies, with a classical Monte Carlo", "program": "The DFT code and UppASD 6.0.2", "known_error": "On insulators in our tests, it came within a quarter of the measured ordering temperature for 8 of 17, and was mostly too high."}, "notes": ["These values belong to the calculated collinear order, which may well not be the real one, and another order would have others.", "The couplings are from the energies of collinear orders, with the relaxed crystal held. 10 runs were made, in cells of up to 22 atoms. The k-meshes have 48 to 54 points.", "They are fitted to E = −Σ J e·e over pairs of unit vectors, so a positive J favours parallel spins. There are 5 couplings, out to 9.4 Å, which take in those of longer bonds. The fit has no separate term for one bond within that reach. They have as many terms as there are energies, so nothing tests the fit.", "The model leaves out anisotropy, which can hold a collinear order against a small gain.", "The Curie–Weiss temperature is much rougher than an ordering temperature, and can have the wrong sign where couplings compete.", "A coupling's neighbours are the number of such pairs that an atom of its first site has, on average.", "With the same couplings, quantum spins S would have mean-field and Curie–Weiss temperatures (S + 1)/S times as large as these classical ones.", "The values leave out spin–orbit coupling.", "The remaining notes are on the crystal's structure and ground state.", "The magnetic orders were compared without spin–orbit coupling, which is strong on Ir, and can change which is lowest.", "r²SCAN can choose the wrong magnetic order, or give one to a crystal that really has none."], "caution": "Some of these results are doubtful; see the notes after them.", "values": {"neel_temperature_K": null, "mean_field_temperature_K": 5.4, "curie_weiss_temperature_K": -5.5, "model_keeps_the_order": false, "magnon_bandwidth_meV": null, "mean_spins_with_what_they_induce_μB": {"Ir": 1.0}, "chief_couplings": [{"pair": "Ir–Ir", "distance_Å": 4.93, "neighbours": 2, "spins": "opposed", "J_meV": -0.7}, {"pair": "Ir–Ir", "distance_Å": 6.69, "neighbours": 4, "spins": "half opposed", "J_meV": 0.0}, {"pair": "Ir–Ir", "distance_Å": 7.15, "neighbours": 4, "spins": "half opposed", "J_meV": 0.0}, {"pair": "Ir–Ir", "distance_Å": 8.01, "neighbours": 2, "spins": "opposed", "J_meV": 0.0}, {"pair": "Ir–Ir", "distance_Å": 9.41, "neighbours": 4, "spins": "parallel", "J_meV": 0.0}]}, "structure": {"cell": {"a": 10.709, "b": 8.011, "c": 4.929, "beta": 109.76}, "sites": [["Ba", "4i", 0.3355, 0, 0.6393], ["Ir", "2a", 0, 0, 0], ["F", "4i", 0.1099, 0, 0.765], ["F", "4i", 0.411, 0, 0.1932], ["F", "8j", 0.1195, 0.1693, 0.2427]], "relaxed_in": "r²SCAN", "starting_structure": "a calculated one from the Alexandria database"}, "ground_state": {"method": "r²SCAN", "program": "dft", "energy_above_hull_meV_per_atom": 49, "magnetic_order": "antiferromagnetic"}, "notes_on_the_results": {"notes": ["All of one atom's couplings add up to: Ir +1.40 meV. In such a sum each counts as positive where it favours this order. In the model, parallel spins lie 1.4 meV per spin above this order, with the structure held.", "Cooled in UppASD, the model ends in another collinear order, under 0.01 meV per spin below this order. That gain is 0.7% of the cooled state's energy. In that state the Ir–Ir pairs at 6.69 Å that are parallel in this order have a mean cosine of −1.00, and the Ir–Ir pairs at 8.01 Å that are opposed in this order have a mean cosine of +1.00.", "In a classical Monte Carlo (UppASD) the cooled state orders at 0.65 K, against 5.4 K in mean field. Since that state isn't the collinear order that was calculated, only the mean-field figure, which is nearly the same for both, is given as a value. Its couplings of over a twentieth of the strongest join the spins only into chains. The Monte Carlo's figure then rests on what little holds the order together, and on the shape of the sample that was simulated, so it isn't given as a value. Whether and where the real crystal orders would also depend on quantum fluctuations and on the anisotropy, which is left out.", "The remaining notes are on the crystal's structure and ground state.", "Without a U, the gap in r²SCAN of a compound with moments on an open d shell can be several times too narrow."]}, "run_times": {"this_property": ["r²SCAN single point, 10 runs (22 atoms, spin-polarised): from 8 s to 26 s (both of those: 48 k-points) on 16 vCPUs (AMD EPYC), summing to 2.6 min.", "UppASD, classical Heisenberg Monte Carlo temperature scan with the model's ground state (2 spins and 16 couplings per cell, supercells of some thousands of spins): 38 s on 16 vCPUs (Intel Xeon).", "Together these used 52 vCPU-minutes."]}}